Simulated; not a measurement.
{"formula": "Ti6CrFe5", "space_group": "Immm", "property": "magnetocrystalline anisotropy and orbital moments", "method": {"name": "r²SCAN with spin–orbit coupling, in the projected form, by second variation, summed by tetrahedra, without the spins' canting", "program": "dft", "known_error": "On 20 ferromagnetic metals in our tests, given their measured structures and orders, it had the measured easy direction for 16 and the anisotropy constant within a factor of two for 10, but another order can reverse its sign. r²SCAN has no unique form for spins that can tilt. On 60 random magnets with small cells, in the DFT code but with smearing, older PAW data and coarser k-meshes, the spin–orbit part in its multicollinear form, which we trust less, differed from the projected form's by a median of 21%, and had the other sign for 6."}, "notes": ["The anisotropy field is 2K/M, the magnetic hardness is √(K/μ₀M²), and the bound on the energy product is for a coercivity as large as that field.", "The anisotropy is for 0 K, and includes the dipolar energy. We haven't tested the orbital moments against measurements.", "An element's sites are numbered as they come in the structure.", "The remaining notes are on the crystal's structure and ground state.", "r²SCAN puts the magnetic metals Cr, Fe and Co too low in energy beside many of their compounds, so one that has been made can seem unstable, most of all where that element is among its competing phases.", "r²SCAN can give a metal moments that are too large, or that the real one lacks, and can choose the wrong order."], "structure": {"cell": {"a": 4.246, "b": 6.026, "c": 12.749}, "sites": [["Ti", "4g", 0, 0.2584, 0], ["Ti", "8l", 0, 0.2458, 0.3303], ["Cr", "2b", 0, 0.5, 0.5], ["Fe", "2c", 0.5, 0.5, 0], ["Fe", "4i", 0, 0, 0.1614], ["Fe", "4j", 0.5, 0, 0.3314]], "relaxed_in": "r²SCAN", "starting_structure": "a calculated one from the Alexandria database"}, "values": {"anisotropy_constant_MJ_per_m3": 0.038, "anisotropy_energy_meV_per_magnetic_atom": 0.0064, "easy_axis": "c", "hard_axis": "a", "direction_is_clear_of_the_k_point_error": true, "anisotropy_field_T": 0.32, "magnetic_hardness_parameter": 0.73, "bound_on_the_energy_product_kJ_per_m3": 18, "spin_magnetisation_T": 0.3, "orbital_moments_μB": {"spins along c": {"Ti1": -0.013, "Ti2": -0.019, "Cr": -0.013, "Fe1": 0.031, "Fe2": 0.038, "Fe3": 0.035}, "spins along b": {"Ti1": -0.016, "Ti2": -0.017, "Cr": -0.013, "Fe1": 0.034, "Fe2": 0.036, "Fe3": 0.033}}}, "ground_state": {"method": "r²SCAN", "program": "dft", "energy_above_hull_meV_per_atom": 33, "magnetic_order": "ferrimagnetic"}, "notes_on_the_results": {"notes": ["Spin–orbit coupling is added to the collinear state by second variation. In r²SCAN the spin moments within atomic spheres are Ti1 −0.74, Ti2 −0.75, Cr 2.41, Fe1 1.72, Fe2 1.85, Fe3 1.63 μB. The magnetic atoms are taken to be those of Cr, Fe1, Fe2 and Fe3.", "The easiest direction is c. Spins along b cost 0.0064 meV per magnetic atom more, and along a, the hardest, 0.0110. The barrier between the first two is K = 0.0378 MJ/m³, to within about 0.0060 from the k-points and how they are summed.", "In meV per magnetic atom, the energy along b less that along c is made of +0.0074 from spin–orbit coupling in second variation with smearing, −0.0017 from removing the smearing and +0.0008 from the dipolar fields between the atoms (without a sample's shape). Half the change in each element's spin–orbit energy is Ti +0.0014, Cr −0.0003, Fe +0.0063. That splits what two elements cause together equally between them, and would add up to the first part if second order were exact.", "Orbital moments are means over a site's atoms, projected on orthogonalised (Löwdin) atomic orbitals, in second variation, and positive where parallel to the atom's spin.", "The dipolar part is summed over the spin density of the run without spin–orbit coupling. It leaves out each atom's field on itself, taking an atom to be all the points that lie nearest to it.", "In its projected form, r²SCAN sees the spin density only along the direction that is being tested, so a tilt of the spins away from that direction has no exchange field. Symmetry lets the spins cant when they lie along some of these directions. The projected form leaves out the energy of that canting, which can exceed the whole anisotropy, and reverse its sign.", "The finest k-mesh has 1,944 points. The directions' energies are summed on it by tetrahedra, which have no smearing but converge more slowly with the k-mesh. The density, the spin and orbital moments and the elements' shares have a Gaussian smearing of 0.1 eV. The PAW data and the cutoff, of 561 eV, are the defaults of the DFT code."]}, "run_times": {"this_property": ["r²SCAN single point (12 atoms, 243 k-points, spin-polarised): 29 s on 4 vCPUs (Intel Xeon).", "NumPy and SciPy, dipolar sum over the spin density: 6 s on 4 vCPUs (Intel Xeon).", "r²SCAN single point with force-theorem magnetic anisotropy, continued from the converged state (12 atoms, 243 k-points, 1,944-point k-mesh for the non-self-consistent bands, spin-polarised): 5.2 min on 4 vCPUs (Intel Xeon).", "Together these used 23 vCPU-minutes."]}}